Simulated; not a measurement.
{"material": "amorphous Sc₀.₉Ca₀.₁O₁.₄₅ on GaN", "family": "amorphous insulators on GaN and silicon carbide", "design": {"channel": "GaN", "host": "Sc", "guest": "Ca", "share": 0.1, "nitrogen": 0}, "what": "one periodic stack of amorphous Sc₀.₉Ca₀.₁O₁.₄₅ and GaN(0001), with two interfaces", "formula": "Ca5Ga120Sc42H18N120O77", "method": "Quenched from the melt with the learned potential PET-MAD, and partly relaxed in r²SCAN with the channel's inner planes held. The barriers use this stack's line-up, HSE06 edges for the channel, and dielectric-dependent PBE0 edges for the vibrating glass. The channel is two mirrored halves, whose backs are capped with hydrogen and face each other across a gap.", "check_against_measurements": {"summary": "Barriers for holes were compared with 18 photoemission values from three groups, mostly of simple oxides on GaN. A change of insulator within one group's values was 0.63 eV off, against 1.03 eV for predicting no change, but among the metal oxides alone it was hardly better than predicting no change. Barriers for electrons failed the same check (1.6 eV off, no better than no change), and oxynitrides, the interface's own dipole and the other properties are unchecked.", "properties": {"barrier for holes": {"bar": "missed, with an error in a change of 0.63 eV, where 0.5 was allowed and predicting no change gives 1.03", "least_change_taken_as_resolved": "0.65 eV"}}, "failed": {"barrier for electrons": "an error in a change of 1.63 eV, against a bar of 0.50 and 1.60 for predicting no change"}}, "known_limit": "Against 12 measured cases on GaN and SiC, ten of this method's conduction edges were within about 0.8 eV, as often high as low. MgO's was about 3 eV too low, and that of an oxide of Al and Ti 1.5 eV too high. So a change in the barrier for electrons between insulators was no better than predicting none.", "caveats": ["By our own rule, a cell is partly crystallised if its cations' strongest Bragg peak is over half a perfect crystal's. Glassy ones have 0.15 to 0.4 of it, and some lie between.", "The hybrid's gaps of these glasses can miss those of real films by about 2 eV either way. Silica's is 9.9 eV against a measured 8.9 (Afanas'ev and Stesmans, 2000), and MgO's barriers on GaN are 2.3 eV for holes and 0.1 for electrons, against a measured 1.2 and 2.8 (Supardan and colleagues, 2019)."], "quench_ps": 13.8, "partly_crystallised": false, "strongest_bragg_peak_of_the_cations": 0.431, "barriers_ev": {"electrons": 2.126, "holes": 0.791}, "r2scan_gap_at_one_k_point_ev": 1.8, "largest_force_left_ev_angstrom": 0.072, "structure_from_learned_potential": {"lattice_angstrom": [[9.567, 5.524, 0.0], [-9.567, 5.524, 0.0], [0.0, 0.0, 46.893]], "sites_fractional": [["Ga", 0.0023, 0.5037, 0.5987], ["Ga", 0.1688, 0.8364, 0.599], ["Ga", 0.0019, 0.0032, 0.5985], ["Ga", 0.1665, 0.3347, 0.5963], ["Ga", 0.336, 0.6703, 0.5977], ["Ga", 0.3359, 0.1691, 0.5986], ["Ga", 0.5031, 0.5025, 0.5955], ["Ga", 0.6697, 0.836, 0.6004], ["Ga", 0.5018, 0.0037, 0.6002], ["Ga", 0.6687, 0.3364, 0.5978], ["Ga", 0.8356, 0.6712, 0.5983], ["Ga", 0.8352, 0.1703, 0.5987], ["N", 0.1682, 0.6697, 0.5849], ["N", 0.3351, 0.0012, 0.5849], ["N", 0.1689, 0.1681, 0.5845], ["N", 0.3344, 0.502, 0.5839], ["N", 0.5043, 0.8381, 0.5856], ["N", 0.5017, 0.3339, 0.584], ["N", 0.6701, 0.6716, 0.5844], ["N", 0.8355, 0.0038, 0.5852], ["N", 0.6684, 0.1691, 0.5852], ["N", 0.8349, 0.5038, 0.5847], ["N", 0.0022, 0.8368, 0.585], ["N", 0.0002, 0.3368, 0.5844], ["Ga", 0.1667, 0.667, 0.5432], ["Ga", 0.3337, 0.9999, 0.5434], ["Ga", 0.167, 0.1663, 0.5429], ["Ga", 0.3333, 0.5005, 0.5425], ["Ga", 0.5013, 0.8346, 0.5437], ["Ga", 0.5001, 0.3327, 0.5426], ["Ga", 0.6678, 0.6683, 0.5429], ["Ga", 0.8334, 0.0003, 0.5435], ["Ga", 0.6666, 0.1664, 0.5434], ["Ga", 0.8335, 0.5005, 0.5431], ["Ga", 0.0006, 0.8338, 0.5432], ["Ga", 0.9995, 0.3337, 0.5429], ["N", 0.0, 0.5, 0.5293], ["N", 0.1667, 0.8333, 0.5293], ["N", 0.0, 0.0, 0.5293], ["N", 0.1667, 0.3333, 0.5293], ["N", 0.3333, 0.6667, 0.5293], ["N", 0.3333, 0.1667, 0.5293], ["N", 0.5, 0.5, 0.5293], ["N", 0.6667, 0.8333, 0.5293], ["N", 0.5, 0.0, 0.5293], ["N", 0.6667, 0.3333, 0.5293], ["N", 0.8333, 0.6667, 0.5293], ["N", 0.8333, 0.1667, 0.5293], ["Ga", 0.0, 0.5, 0.4876], ["Ga", 0.1667, 0.8333, 0.4876], ["Ga", 0.0, 0.0, 0.4876], ["Ga", 0.1667, 0.3333, 0.4876], ["Ga", 0.3333, 0.6667, 0.4876], ["Ga", 0.3333, 0.1667, 0.4876], ["Ga", 0.5, 0.5, 0.4876], ["Ga", 0.6667, 0.8333, 0.4876], ["Ga", 0.5, 0.0, 0.4876], ["Ga", 0.6667, 0.3333, 0.4876], ["Ga", 0.8333, 0.6667, 0.4876], ["Ga", 0.8333, 0.1667, 0.4876], ["N", 0.1667, 0.6667, 0.4739], ["N", 0.3333, 1.0, 0.4739], ["N", 0.1667, 0.1667, 0.4739], ["N", 0.3333, 0.5, 0.4739], ["N", 0.5, 0.8333, 0.4739], ["N", 0.5, 0.3333, 0.4739], ["N", 0.6667, 0.6667, 0.4739], ["N", 0.8333, 1.0, 0.4739], ["N", 0.6667, 0.1667, 0.4739], ["N", 0.8333, 0.5, 0.4739], ["N", 0.0, 0.8333, 0.4739], ["N", 1.0, 0.3333, 0.4739], ["Ga", 0.1667, 0.6667, 0.4322], ["Ga", 0.3333, 1.0, 0.4322], ["Ga", 0.1667, 0.1667, 0.4322], ["Ga", 0.3333, 0.5, 0.4322], ["Ga", 0.5, 0.8333, 0.4322], ["Ga", 0.5, 0.3333, 0.4322], ["Ga", 0.6667, 0.6667, 0.4322], ["Ga", 0.8333, 1.0, 0.4322], ["Ga", 0.6667, 0.1667, 0.4322], ["Ga", 0.8333, 0.5, 0.4322], ["Ga", 0.0, 0.8333, 0.4322], ["Ga", 1.0, 0.3333, 0.4322], ["N", 0.0, 0.5, 0.4185], ["N", 0.1667, 0.8333, 0.4185], ["N", 0.0, 0.0, 0.4185], ["N", 0.1667, 0.3333, 0.4185], ["N", 0.3333, 0.6667, 0.4185], ["N", 0.3333, 0.1667, 0.4185], ["N", 0.5, 0.5, 0.4185], ["N", 0.6667, 0.8333, 0.4185], ["N", 0.5, 0.0, 0.4185], ["N", 0.6667, 0.3333, 0.4185], ["N", 0.8333, 0.6667, 0.4185], ["N", 0.8333, 0.1667, 0.4185], ["Ga", 0.0, 0.5, 0.3768], ["Ga", 0.1667, 0.8333, 0.3768], ["Ga", 0.0, 0.0, 0.3768], ["Ga", 0.1667, 0.3333, 0.3768], ["Ga", 0.3333, 0.6667, 0.3768], ["Ga", 0.3333, 0.1667, 0.3768], ["Ga", 0.5, 0.5, 0.3768], ["Ga", 0.6667, 0.8333, 0.3768], ["Ga", 0.5, 0.0, 0.3768], ["Ga", 0.6667, 0.3333, 0.3768], ["Ga", 0.8333, 0.6667, 0.3768], ["Ga", 0.8333, 0.1667, 0.3768], ["N", 0.1667, 0.6667, 0.3631], ["N", 0.3333, 1.0, 0.3631], ["N", 0.1667, 0.1667, 0.3631], ["N", 0.3333, 0.5, 0.3631], ["N", 0.5, 0.8333, 0.3631], ["N", 0.5, 0.3333, 0.3631], ["N", 0.6667, 0.6667, 0.3631], ["N", 0.8333, 1.0, 0.3631], ["N", 0.6667, 0.1667, 0.3631], ["N", 0.8333, 0.5, 0.3631], ["N", 0.0, 0.8333, 0.3631], ["N", 1.0, 0.3333, 0.3631], ["H", 0.3333, 1.0, 0.3414], ["H", 0.1667, 0.1667, 0.3414], ["H", 0.3333, 0.5, 0.3414], ["H", 0.5, 0.8333, 0.3414], ["H", 0.6667, 0.6667, 0.3414], ["H", 0.6667, 0.1667, 0.3414], ["H", 0.8333, 0.5, 0.3414], ["H", 0.0, 0.8333, 0.3414], ["H", 1.0, 0.3333, 0.3414], ["Ga", 0.0019, 0.5024, 0.0071], ["Ga", 0.1683, 0.8336, 0.9991], ["Ga", 0.0057, 0.9996, 0.9973], ["Ga", 0.1726, 0.3311, 0.9975], ["Ga", 0.3397, 0.6659, 0.9973], ["Ga", 0.3399, 0.1666, 0.998], ["Ga", 0.5023, 0.5009, 0.9986], ["Ga", 0.666, 0.8313, 0.0005], ["Ga", 0.498, 0.9937, 0.0005], ["Ga", 0.669, 0.3327, 0.9998], ["Ga", 0.8367, 0.6692, 0.0019], ["Ga", 0.833, 0.1659, 0.0087], ["N", 0.1716, 0.667, 0.0129], ["N", 0.3338, 0.999, 0.0135], ["N", 0.1699, 0.1642, 0.0125], ["N", 0.3339, 0.4993, 0.0129], ["N", 0.5, 0.8309, 0.0145], ["N", 0.5042, 0.335, 0.0134], ["N", 0.668, 0.6661, 0.014], ["N", 0.8384, 0.0008, 0.0132], ["N", 0.6648, 0.1635, 0.0145], ["N", 0.8341, 0.4986, 0.0148], ["N", 0.0045, 0.8359, 0.0141], ["N", 0.0036, 0.3338, 0.0129], ["Ga", 0.1704, 0.6696, 0.0556], ["Ga", 0.3331, 0.0006, 0.055], ["Ga", 0.1675, 0.1658, 0.0543], ["Ga", 0.334, 0.5005, 0.0544], ["Ga", 0.4997, 0.8327, 0.0554], ["Ga", 0.4994, 0.3336, 0.0548], ["Ga", 0.6657, 0.6656, 0.0554], ["Ga", 0.8342, 0.997, 0.056], ["Ga", 0.6638, 0.1662, 0.0565], ["Ga", 0.8316, 0.4998, 0.0565], ["Ga", 0.0015, 0.8346, 0.0553], ["Ga", 0.003, 0.334, 0.0568], ["N", 0.0, 0.5, 0.069], ["N", 0.1667, 0.8333, 0.069], ["N", 0.0, 0.0, 0.069], ["N", 0.1667, 0.3333, 0.069], ["N", 0.3333, 0.6667, 0.069], ["N", 0.3333, 0.1667, 0.069], ["N", 0.5, 0.5, 0.069], ["N", 0.6667, 0.8333, 0.069], ["N", 0.5, 0.0, 0.069], ["N", 0.6667, 0.3333, 0.069], ["N", 0.8333, 0.6667, 0.069], ["N", 0.8333, 0.1667, 0.069], ["Ga", 0.0, 0.5, 0.1108], ["Ga", 0.1667, 0.8333, 0.1108], ["Ga", 0.0, 0.0, 0.1108], ["Ga", 0.1667, 0.3333, 0.1108], ["Ga", 0.3333, 0.6667, 0.1108], ["Ga", 0.3333, 0.1667, 0.1108], ["Ga", 0.5, 0.5, 0.1108], ["Ga", 0.6667, 0.8333, 0.1108], ["Ga", 0.5, 0.0, 0.1108], ["Ga", 0.6667, 0.3333, 0.1108], ["Ga", 0.8333, 0.6667, 0.1108], ["Ga", 0.8333, 0.1667, 0.1108], ["N", 0.1667, 0.6667, 0.1244], ["N", 0.3333, 1.0, 0.1244], ["N", 0.1667, 0.1667, 0.1244], ["N", 0.3333, 0.5, 0.1244], ["N", 0.5, 0.8333, 0.1244], ["N", 0.5, 0.3333, 0.1244], ["N", 0.6667, 0.6667, 0.1244], ["N", 0.8333, 1.0, 0.1244], ["N", 0.6667, 0.1667, 0.1244], ["N", 0.8333, 0.5, 0.1244], ["N", 0.0, 0.8333, 0.1244], ["N", 1.0, 0.3333, 0.1244], ["Ga", 0.1667, 0.6667, 0.1662], ["Ga", 0.3333, 1.0, 0.1662], ["Ga", 0.1667, 0.1667, 0.1662], ["Ga", 0.3333, 0.5, 0.1662], ["Ga", 0.5, 0.8333, 0.1662], ["Ga", 0.5, 0.3333, 0.1662], ["Ga", 0.6667, 0.6667, 0.1662], ["Ga", 0.8333, 1.0, 0.1662], ["Ga", 0.6667, 0.1667, 0.1662], ["Ga", 0.8333, 0.5, 0.1662], ["Ga", 0.0, 0.8333, 0.1662], ["Ga", 1.0, 0.3333, 0.1662], ["N", 0.0, 0.5, 0.1798], ["N", 0.1667, 0.8333, 0.1798], ["N", 0.0, 0.0, 0.1798], ["N", 0.1667, 0.3333, 0.1798], ["N", 0.3333, 0.6667, 0.1798], ["N", 0.3333, 0.1667, 0.1798], ["N", 0.5, 0.5, 0.1798], ["N", 0.6667, 0.8333, 0.1798], ["N", 0.5, 0.0, 0.1798], ["N", 0.6667, 0.3333, 0.1798], ["N", 0.8333, 0.6667, 0.1798], ["N", 0.8333, 0.1667, 0.1798], ["Ga", 0.0, 0.5, 0.2215], ["Ga", 0.1667, 0.8333, 0.2215], ["Ga", 0.0, 0.0, 0.2215], ["Ga", 0.1667, 0.3333, 0.2215], ["Ga", 0.3333, 0.6667, 0.2215], ["Ga", 0.3333, 0.1667, 0.2215], ["Ga", 0.5, 0.5, 0.2215], ["Ga", 0.6667, 0.8333, 0.2215], ["Ga", 0.5, 0.0, 0.2215], ["Ga", 0.6667, 0.3333, 0.2215], ["Ga", 0.8333, 0.6667, 0.2215], ["Ga", 0.8333, 0.1667, 0.2215], ["N", 0.1667, 0.6667, 0.2352], ["N", 0.3333, 1.0, 0.2352], ["N", 0.1667, 0.1667, 0.2352], ["N", 0.3333, 0.5, 0.2352], ["N", 0.5, 0.8333, 0.2352], ["N", 0.5, 0.3333, 0.2352], ["N", 0.6667, 0.6667, 0.2352], ["N", 0.8333, 1.0, 0.2352], ["N", 0.6667, 0.1667, 0.2352], ["N", 0.8333, 0.5, 0.2352], ["N", 0.0, 0.8333, 0.2352], ["N", 1.0, 0.3333, 0.2352], ["H", 0.3333, 1.0, 0.2569], ["H", 0.1667, 0.1667, 0.2569], ["H", 0.3333, 0.5, 0.2569], ["H", 0.5, 0.8333, 0.2569], ["H", 0.6667, 0.6667, 0.2569], ["H", 0.6667, 0.1667, 0.2569], ["H", 0.8333, 0.5, 0.2569], ["H", 0.0, 0.8333, 0.2569], ["H", 1.0, 0.3333, 0.2569], ["O", 0.1602, 0.8339, 0.6388], ["Sc", 0.3374, 0.4963, 0.6519], ["Sc", 0.3371, 0.2105, 0.8181], ["O", 0.4879, 0.8573, 0.7014], ["O", 0.3589, 0.6896, 0.9586], ["Sc", 0.1056, 0.8035, 0.8177], ["Sc", 0.0002, 0.6657, 0.6622], ["O", 0.715, 0.4772, 0.8683], ["O", 0.9705, 0.2447, 0.8102], ["O", 0.5791, 0.5896, 0.9059], ["Ca", 0.6957, 0.5106, 0.9351], ["Sc", 0.3025, 0.1163, 0.8796], ["Sc", 0.0695, 0.7947, 0.7214], ["O", 0.7387, 0.3831, 0.745], ["O", 0.1735, 0.3066, 0.7347], ["Sc", 0.5134, 0.5249, 0.7787], ["Sc", 0.6568, 0.5106, 0.6587], ["O", 0.5057, 0.0153, 0.6396], ["Sc", 0.3368, 0.8417, 0.9377], ["O", 0.036, 0.8998, 0.7932], ["Sc", 0.3348, 0.3269, 0.9401], ["O", 0.5259, 0.3592, 0.688], ["O", 0.9839, 0.9752, 0.9583], ["O", 0.5226, 0.5028, 0.7365], ["O", 0.1901, 0.1989, 0.7889], ["O", 0.9882, 0.5078, 0.638], ["O", 0.1655, 0.3364, 0.636], ["O", 0.8229, 0.5081, 0.6847], ["O", 0.289, 0.8992, 0.8394], ["O", 0.8915, 0.6671, 0.7444], ["Sc", 0.9424, 0.5839, 0.8741], ["O", 0.1381, 0.6675, 0.8855], ["O", 0.6067, 0.0997, 0.7425], ["O", 0.3189, 0.2908, 0.8981], ["O", 0.8764, 0.3763, 0.8638], ["O", 0.4551, 0.8103, 0.9068], ["O", 0.566, 0.3105, 0.909], ["Sc", 0.6423, 0.9559, 0.8792], ["O", 0.4859, 0.9927, 0.9615], ["Sc", 0.0099, 0.108, 0.7182], ["Sc", 0.5162, 0.6958, 0.7175], ["O", 0.1663, 0.1698, 0.6871], ["O", 0.6657, 0.8444, 0.9624], ["O", 0.8564, 0.6647, 0.9638], ["Sc", 0.7466, 0.7351, 0.8802], ["O", 0.8255, 0.4466, 0.8049], ["Sc", 0.5635, 0.2329, 0.7704], ["O", 0.0188, 0.4292, 0.7512], ["O", 0.6541, 0.1172, 0.8507], ["O", 0.7813, 0.9285, 0.7955], ["Sc", 0.1618, 0.4899, 0.7165], ["Sc", 0.4915, 0.0033, 0.8207], ["O", 0.4167, 0.6041, 0.8006], ["Sc", 0.8415, 0.3464, 0.6621], ["Sc", 0.3578, 0.3231, 0.714], ["Sc", 0.6091, 0.7743, 0.8228], ["O", 0.9286, 0.6926, 0.8408], ["O", 0.3328, 0.9717, 0.9033], ["Sc", 0.7088, 0.5214, 0.7187], ["O", 0.464, 0.2402, 0.8546], ["Ca", 0.9781, 0.0448, 0.8244], ["O", 0.8694, 0.018, 0.6865], ["O", 0.5001, 0.5066, 0.9592], ["Sc", 0.5051, 0.1815, 0.6625], ["Sc", 0.1792, 0.0166, 0.662], ["O", 0.8826, 0.1411, 0.7479], ["Sc", 0.8226, 0.2762, 0.824], ["Sc", 0.3205, 0.6942, 0.7805], ["Sc", 0.7271, 0.54, 0.825], ["Sc", 0.8331, 0.8372, 0.6649], ["Sc", 0.5508, 0.1693, 0.9373], ["O", 0.0298, 0.9637, 0.7395], ["O", 0.6711, 0.8171, 0.7453], ["O", 0.722, 0.8668, 0.9075], ["Sc", 0.5367, 0.7148, 0.9326], ["O", 0.8352, 0.6754, 0.6385], ["O", 0.6941, 0.8469, 0.6392], ["O", 0.7639, 0.894, 0.8536], ["O", 0.6905, 0.3239, 0.9618], ["Sc", 0.2129, 0.0472, 0.7646], ["O", 0.3377, 0.6595, 0.6368], ["Ca", 0.3294, 0.8151, 0.6647], ["O", 0.1252, 0.6671, 0.6973], ["O", 0.1817, 0.0923, 0.8471], ["Sc", 0.4249, 0.9894, 0.7216], ["O", 0.3783, 0.0846, 0.7949], ["O", 0.6812, 0.1981, 0.6877], ["O", 0.6026, 0.6099, 0.8475], ["O", 0.6602, 0.154, 0.7959], ["O", 0.3314, 0.6315, 0.742], ["O", 0.1723, 0.3144, 0.9594], ["O", 0.5034, 0.5014, 0.6349], ["O", 0.6801, 0.1266, 0.9097], ["Sc", 0.9942, 0.8137, 0.9404], ["Sc", 0.6785, 0.2678, 0.8783], ["Sc", 0.0136, 0.1849, 0.6593], ["O", 0.8925, 0.7058, 0.9046], ["Sc", 0.847, 0.8253, 0.7682], ["O", 0.4952, 0.8742, 0.79], ["O", 0.3736, 0.1869, 0.9592], ["O", 0.496, 0.8422, 0.8485], ["O", 0.5276, 0.3738, 0.799], ["O", 0.9751, 0.3209, 0.6927], ["Sc", 0.0602, 0.2787, 0.7721], ["Ca", 0.6662, 0.9983, 0.6673], ["Ca", 0.822, 0.0297, 0.9389], ["O", 0.1243, 0.6684, 0.7912], ["O", 0.6842, 0.6655, 0.69], ["O", 0.011, 0.0131, 0.6386], ["O", 0.3904, 0.1899, 0.7411], ["O", 0.849, 0.1872, 0.6387], ["O", 0.1636, 0.8216, 0.9596], ["Sc", 0.9326, 0.5315, 0.7697], ["O", 0.337, 0.5064, 0.6939], ["O", 0.2467, 0.8948, 0.7441], ["Sc", 0.514, 0.4285, 0.8779], ["O", 0.3436, 0.0212, 0.6861], ["Sc", 0.801, 0.2549, 0.7249], ["Sc", 0.3197, 0.8125, 0.8743], ["Sc", 0.6822, 0.9894, 0.7674], ["O", 0.6687, 0.3422, 0.638], ["O", 0.3408, 0.1598, 0.6378], ["O", 0.7075, 0.6572, 0.7928], ["O", 0.0126, 0.8411, 0.684]]}, "structure_after_r2scan": {"lattice_angstrom": [[9.567, 5.524, 0.0], [-9.567, 5.524, 0.0], [0.0, 0.0, 46.893]], "sites_fractional": [["Ga", 0.9992, 0.501, 0.5988], ["Ga", 0.1653, 0.8336, 0.5991], ["Ga", 0.9993, 0.0007, 0.5986], ["Ga", 0.1638, 0.3319, 0.5963], ["Ga", 0.3334, 0.6675, 0.5975], ["Ga", 0.3328, 0.166, 0.5988], ["Ga", 0.5001, 0.5, 0.5956], ["Ga", 0.6673, 0.8339, 0.6001], ["Ga", 0.4988, 0.0009, 0.6001], ["Ga", 0.6656, 0.3335, 0.598], ["Ga", 0.8322, 0.6681, 0.5984], ["Ga", 0.8326, 0.168, 0.5986], ["N", 0.1655, 0.6673, 0.5849], ["N", 0.3322, 0.9986, 0.585], ["N", 0.1665, 0.1658, 0.5845], ["N", 0.3318, 0.4995, 0.5838], ["N", 0.5016, 0.8356, 0.5855], ["N", 0.4988, 0.3313, 0.5842], ["N", 0.6673, 0.6689, 0.5844], ["N", 0.8335, 0.0019, 0.5851], ["N", 0.6657, 0.1667, 0.5852], ["N", 0.832, 0.5012, 0.5848], ["N", 0.999, 0.8341, 0.585], ["N", 0.998, 0.3348, 0.5844], ["Ga", 0.1663, 0.6669, 0.5433], ["Ga", 0.3334, 0.9995, 0.5435], ["Ga", 0.1668, 0.1661, 0.543], ["Ga", 0.333, 0.5001, 0.5425], ["Ga", 0.5009, 0.8343, 0.5437], ["Ga", 0.4997, 0.3323, 0.5428], ["Ga", 0.6675, 0.668, 0.543], ["Ga", 0.8333, 0.0002, 0.5435], ["Ga", 0.6663, 0.1662, 0.5435], ["Ga", 0.8332, 0.5003, 0.5432], ["Ga", 0.0001, 0.8335, 0.5433], ["Ga", 0.9992, 0.3336, 0.543], ["N", 0.0, 0.5, 0.5293], ["N", 0.1667, 0.8333, 0.5293], ["N", 0.0, 0.0, 0.5293], ["N", 0.1667, 0.3333, 0.5293], ["N", 0.3333, 0.6667, 0.5293], ["N", 0.3333, 0.1667, 0.5293], ["N", 0.5, 0.5, 0.5293], ["N", 0.6667, 0.8333, 0.5293], ["N", 0.5, 0.0, 0.5293], ["N", 0.6667, 0.3333, 0.5293], ["N", 0.8333, 0.6667, 0.5293], ["N", 0.8333, 0.1667, 0.5293], ["Ga", 0.0, 0.5, 0.4876], ["Ga", 0.1667, 0.8333, 0.4876], ["Ga", 0.0, 0.0, 0.4876], ["Ga", 0.1667, 0.3333, 0.4876], ["Ga", 0.3333, 0.6667, 0.4876], ["Ga", 0.3333, 0.1667, 0.4876], ["Ga", 0.5, 0.5, 0.4876], ["Ga", 0.6667, 0.8333, 0.4876], ["Ga", 0.5, 0.0, 0.4876], ["Ga", 0.6667, 0.3333, 0.4876], ["Ga", 0.8333, 0.6667, 0.4876], ["Ga", 0.8333, 0.1667, 0.4876], ["N", 0.1667, 0.6667, 0.4739], ["N", 0.3333, 1.0, 0.4739], ["N", 0.1667, 0.1667, 0.4739], ["N", 0.3333, 0.5, 0.4739], ["N", 0.5, 0.8333, 0.4739], ["N", 0.5, 0.3333, 0.4739], ["N", 0.6667, 0.6667, 0.4739], ["N", 0.8333, 1.0, 0.4739], ["N", 0.6667, 0.1667, 0.4739], ["N", 0.8333, 0.5, 0.4739], ["N", 0.0, 0.8333, 0.4739], ["N", 1.0, 0.3333, 0.4739], ["Ga", 0.1667, 0.6667, 0.4322], ["Ga", 0.3333, 1.0, 0.4322], ["Ga", 0.1667, 0.1667, 0.4322], ["Ga", 0.3333, 0.5, 0.4322], ["Ga", 0.5, 0.8333, 0.4322], ["Ga", 0.5, 0.3333, 0.4322], ["Ga", 0.6667, 0.6667, 0.4322], ["Ga", 0.8333, 1.0, 0.4322], ["Ga", 0.6667, 0.1667, 0.4322], ["Ga", 0.8333, 0.5, 0.4322], ["Ga", 0.0, 0.8333, 0.4322], ["Ga", 1.0, 0.3333, 0.4322], ["N", 0.0, 0.5, 0.4185], ["N", 0.1667, 0.8333, 0.4185], ["N", 0.0, 0.0, 0.4185], ["N", 0.1667, 0.3333, 0.4185], ["N", 0.3333, 0.6667, 0.4185], ["N", 0.3333, 0.1667, 0.4185], ["N", 0.5, 0.5, 0.4185], ["N", 0.6667, 0.8333, 0.4185], ["N", 0.5, 0.0, 0.4185], ["N", 0.6667, 0.3333, 0.4185], ["N", 0.8333, 0.6667, 0.4185], ["N", 0.8333, 0.1667, 0.4185], ["Ga", 0.0, 0.5, 0.3768], ["Ga", 0.1667, 0.8333, 0.3768], ["Ga", 0.0, 0.0, 0.3768], ["Ga", 0.1667, 0.3333, 0.3768], ["Ga", 0.3333, 0.6667, 0.3768], ["Ga", 0.3333, 0.1667, 0.3768], ["Ga", 0.5, 0.5, 0.3768], ["Ga", 0.6667, 0.8333, 0.3768], ["Ga", 0.5, 0.0, 0.3768], ["Ga", 0.6667, 0.3333, 0.3768], ["Ga", 0.8333, 0.6667, 0.3768], ["Ga", 0.8333, 0.1667, 0.3768], ["N", 0.1667, 0.6667, 0.3631], ["N", 0.3333, 1.0, 0.3631], ["N", 0.1667, 0.1667, 0.3631], ["N", 0.3333, 0.5, 0.3631], ["N", 0.5, 0.8333, 0.3631], ["N", 0.5, 0.3333, 0.3631], ["N", 0.6667, 0.6667, 0.3631], ["N", 0.8333, 1.0, 0.3631], ["N", 0.6667, 0.1667, 0.3631], ["N", 0.8333, 0.5, 0.3631], ["N", 0.0, 0.8333, 0.3631], ["N", 1.0, 0.3333, 0.3631], ["H", 0.3333, 1.0, 0.3414], ["H", 0.1667, 0.1667, 0.3414], ["H", 0.3333, 0.5, 0.3414], ["H", 0.5, 0.8333, 0.3414], ["H", 0.6667, 0.6667, 0.3414], ["H", 0.6667, 0.1667, 0.3414], ["H", 0.8333, 0.5, 0.3414], ["H", 0.0, 0.8333, 0.3414], ["H", 1.0, 0.3333, 0.3414], ["Ga", 0.9996, 0.502, 0.0065], ["Ga", 0.1643, 0.8324, 0.9989], ["Ga", 0.0021, 0.9986, 0.9967], ["Ga", 0.1701, 0.3307, 0.9976], ["Ga", 0.3365, 0.6654, 0.9972], ["Ga", 0.3362, 0.1657, 0.9982], ["Ga", 0.4991, 0.4999, 0.9985], ["Ga", 0.6626, 0.8305, 0.0], ["Ga", 0.494, 0.9924, 0.0001], ["Ga", 0.6662, 0.3327, 0.9995], ["Ga", 0.8333, 0.6679, 0.0012], ["Ga", 0.8304, 0.1653, 0.0084], ["N", 0.169, 0.6668, 0.0129], ["N", 0.3303, 0.9977, 0.0135], ["N", 0.1665, 0.1631, 0.0125], ["N", 0.3315, 0.4991, 0.013], ["N", 0.4973, 0.8305, 0.0144], ["N", 0.5014, 0.3343, 0.0135], ["N", 0.6654, 0.6657, 0.0138], ["N", 0.8356, 0.9999, 0.0131], ["N", 0.662, 0.1629, 0.0141], ["N", 0.832, 0.4983, 0.0146], ["N", 0.0009, 0.8348, 0.0138], ["N", 0.0013, 0.3335, 0.013], ["Ga", 0.1701, 0.6696, 0.0553], ["Ga", 0.3324, 0.0004, 0.0548], ["Ga", 0.1669, 0.1654, 0.0541], ["Ga", 0.3338, 0.5005, 0.0544], ["Ga", 0.4993, 0.8328, 0.0552], ["Ga", 0.4991, 0.3337, 0.0547], ["Ga", 0.6654, 0.6657, 0.0551], ["Ga", 0.8341, 0.997, 0.0556], ["Ga", 0.6631, 0.166, 0.0561], ["Ga", 0.8313, 0.4999, 0.0562], ["Ga", 0.0009, 0.8344, 0.0549], ["Ga", 0.003, 0.3342, 0.0565], ["N", 0.0, 0.5, 0.069], ["N", 0.1667, 0.8333, 0.069], ["N", 0.0, 0.0, 0.069], ["N", 0.1667, 0.3333, 0.069], ["N", 0.3333, 0.6667, 0.069], ["N", 0.3333, 0.1667, 0.069], ["N", 0.5, 0.5, 0.069], ["N", 0.6667, 0.8333, 0.069], ["N", 0.5, 0.0, 0.069], ["N", 0.6667, 0.3333, 0.069], ["N", 0.8333, 0.6667, 0.069], ["N", 0.8333, 0.1667, 0.069], ["Ga", 0.0, 0.5, 0.1108], ["Ga", 0.1667, 0.8333, 0.1108], ["Ga", 0.0, 0.0, 0.1108], ["Ga", 0.1667, 0.3333, 0.1108], ["Ga", 0.3333, 0.6667, 0.1108], ["Ga", 0.3333, 0.1667, 0.1108], ["Ga", 0.5, 0.5, 0.1108], ["Ga", 0.6667, 0.8333, 0.1108], ["Ga", 0.5, 0.0, 0.1108], ["Ga", 0.6667, 0.3333, 0.1108], ["Ga", 0.8333, 0.6667, 0.1108], ["Ga", 0.8333, 0.1667, 0.1108], ["N", 0.1667, 0.6667, 0.1244], ["N", 0.3333, 1.0, 0.1244], ["N", 0.1667, 0.1667, 0.1244], ["N", 0.3333, 0.5, 0.1244], ["N", 0.5, 0.8333, 0.1244], ["N", 0.5, 0.3333, 0.1244], ["N", 0.6667, 0.6667, 0.1244], ["N", 0.8333, 1.0, 0.1244], ["N", 0.6667, 0.1667, 0.1244], ["N", 0.8333, 0.5, 0.1244], ["N", 0.0, 0.8333, 0.1244], ["N", 1.0, 0.3333, 0.1244], ["Ga", 0.1667, 0.6667, 0.1662], ["Ga", 0.3333, 1.0, 0.1662], ["Ga", 0.1667, 0.1667, 0.1662], ["Ga", 0.3333, 0.5, 0.1662], ["Ga", 0.5, 0.8333, 0.1662], ["Ga", 0.5, 0.3333, 0.1662], ["Ga", 0.6667, 0.6667, 0.1662], ["Ga", 0.8333, 1.0, 0.1662], ["Ga", 0.6667, 0.1667, 0.1662], ["Ga", 0.8333, 0.5, 0.1662], ["Ga", 0.0, 0.8333, 0.1662], ["Ga", 1.0, 0.3333, 0.1662], ["N", 0.0, 0.5, 0.1798], ["N", 0.1667, 0.8333, 0.1798], ["N", 0.0, 0.0, 0.1798], ["N", 0.1667, 0.3333, 0.1798], ["N", 0.3333, 0.6667, 0.1798], ["N", 0.3333, 0.1667, 0.1798], ["N", 0.5, 0.5, 0.1798], ["N", 0.6667, 0.8333, 0.1798], ["N", 0.5, 0.0, 0.1798], ["N", 0.6667, 0.3333, 0.1798], ["N", 0.8333, 0.6667, 0.1798], ["N", 0.8333, 0.1667, 0.1798], ["Ga", 0.0, 0.5, 0.2215], ["Ga", 0.1667, 0.8333, 0.2215], ["Ga", 0.0, 0.0, 0.2215], ["Ga", 0.1667, 0.3333, 0.2215], ["Ga", 0.3333, 0.6667, 0.2215], ["Ga", 0.3333, 0.1667, 0.2215], ["Ga", 0.5, 0.5, 0.2215], ["Ga", 0.6667, 0.8333, 0.2215], ["Ga", 0.5, 0.0, 0.2215], ["Ga", 0.6667, 0.3333, 0.2215], ["Ga", 0.8333, 0.6667, 0.2215], ["Ga", 0.8333, 0.1667, 0.2215], ["N", 0.1667, 0.6667, 0.2352], ["N", 0.3333, 1.0, 0.2352], ["N", 0.1667, 0.1667, 0.2352], ["N", 0.3333, 0.5, 0.2352], ["N", 0.5, 0.8333, 0.2352], ["N", 0.5, 0.3333, 0.2352], ["N", 0.6667, 0.6667, 0.2352], ["N", 0.8333, 1.0, 0.2352], ["N", 0.6667, 0.1667, 0.2352], ["N", 0.8333, 0.5, 0.2352], ["N", 0.0, 0.8333, 0.2352], ["N", 1.0, 0.3333, 0.2352], ["H", 0.3333, 1.0, 0.2569], ["H", 0.1667, 0.1667, 0.2569], ["H", 0.3333, 0.5, 0.2569], ["H", 0.5, 0.8333, 0.2569], ["H", 0.6667, 0.6667, 0.2569], ["H", 0.6667, 0.1667, 0.2569], ["H", 0.8333, 0.5, 0.2569], ["H", 0.0, 0.8333, 0.2569], ["H", 1.0, 0.3333, 0.2569], ["O", 0.1511, 0.8274, 0.6388], ["Sc", 0.3307, 0.491, 0.6524], ["Sc", 0.3151, 0.2, 0.8184], ["O", 0.4731, 0.8442, 0.7008], ["O", 0.3494, 0.6876, 0.9586], ["Sc", 0.081, 0.7884, 0.818], ["Sc", 0.9904, 0.6586, 0.6626], ["O", 0.6916, 0.4721, 0.8698], ["O", 0.945, 0.2313, 0.8097], ["O", 0.558, 0.5827, 0.906], ["Ca", 0.684, 0.5085, 0.9341], ["Sc", 0.2799, 0.1065, 0.8801], ["Sc", 0.0511, 0.7838, 0.722], ["O", 0.7175, 0.3707, 0.7449], ["O", 0.1562, 0.2983, 0.7349], ["Sc", 0.4895, 0.5122, 0.7785], ["Sc", 0.6474, 0.5023, 0.659], ["O", 0.4985, 0.0086, 0.6395], ["Sc", 0.3261, 0.84, 0.9375], ["O", 0.0142, 0.8872, 0.7935], ["Sc", 0.3274, 0.3249, 0.9399], ["O", 0.5137, 0.3514, 0.6881], ["O", 0.976, 0.9711, 0.9577], ["O", 0.5067, 0.4953, 0.7363], ["O", 0.1676, 0.1864, 0.7894], ["O", 0.9806, 0.5025, 0.638], ["O", 0.161, 0.3307, 0.6359], ["O", 0.8118, 0.5004, 0.6848], ["O", 0.2668, 0.886, 0.8387], ["O", 0.871, 0.6553, 0.7447], ["Sc", 0.9169, 0.571, 0.8737], ["O", 0.1144, 0.6518, 0.8825], ["O", 0.5878, 0.0886, 0.7419], ["O", 0.2972, 0.2821, 0.8983], ["O", 0.8464, 0.364, 0.8631], ["O", 0.4374, 0.8037, 0.9062], ["O", 0.5423, 0.3034, 0.9099], ["Sc", 0.6199, 0.9453, 0.8784], ["O", 0.4757, 0.9907, 0.9613], ["Sc", 0.996, 0.0994, 0.7184], ["Sc", 0.4973, 0.6825, 0.718], ["O", 0.1564, 0.1628, 0.6875], ["O", 0.6583, 0.845, 0.9621], ["O", 0.8457, 0.6606, 0.9631], ["Sc", 0.726, 0.7242, 0.8796], ["O", 0.7956, 0.4293, 0.8045], ["Sc", 0.5427, 0.2226, 0.7703], ["O", 0.9947, 0.4149, 0.7509], ["O", 0.6277, 0.1048, 0.8506], ["O", 0.7595, 0.916, 0.7956], ["Sc", 0.1445, 0.478, 0.7168], ["Sc", 0.468, 0.99, 0.8201], ["O", 0.3953, 0.5936, 0.8004], ["Sc", 0.8346, 0.3398, 0.6624], ["Sc", 0.3421, 0.3137, 0.7143], ["Sc", 0.5868, 0.761, 0.8224], ["O", 0.901, 0.6764, 0.8401], ["O", 0.3022, 0.9549, 0.9031], ["Sc", 0.6923, 0.5111, 0.7187], ["O", 0.4433, 0.2317, 0.8553], ["Ca", 0.9568, 0.0321, 0.8242], ["O", 0.8607, 0.0108, 0.6859], ["O", 0.4926, 0.5036, 0.9594], ["Sc", 0.4971, 0.1738, 0.6631], ["Sc", 0.1711, 0.0099, 0.6625], ["O", 0.8638, 0.1289, 0.7475], ["Sc", 0.7966, 0.2616, 0.8238], ["Sc", 0.2972, 0.6821, 0.7808], ["Sc", 0.6997, 0.5249, 0.8249], ["Sc", 0.8227, 0.8287, 0.6652], ["Sc", 0.542, 0.1698, 0.9379], ["O", 0.012, 0.9526, 0.7396], ["O", 0.6535, 0.8071, 0.7453], ["O", 0.7046, 0.8603, 0.9071], ["Sc", 0.5249, 0.7135, 0.9324], ["O", 0.8265, 0.6685, 0.6385], ["O", 0.6883, 0.8429, 0.6387], ["O", 0.7417, 0.8819, 0.8532], ["O", 0.6855, 0.3259, 0.9614], ["Sc", 0.1936, 0.0358, 0.7651], ["O", 0.3313, 0.6533, 0.6365], ["Ca", 0.3189, 0.8067, 0.6642], ["O", 0.1125, 0.6597, 0.6975], ["O", 0.16, 0.0824, 0.8478], ["Sc", 0.4068, 0.9681, 0.7218], ["O", 0.3579, 0.0749, 0.7952], ["O", 0.673, 0.1912, 0.6873], ["O", 0.5767, 0.5972, 0.8476], ["O", 0.6376, 0.1395, 0.7954], ["O", 0.3134, 0.6213, 0.7425], ["O", 0.1657, 0.3131, 0.9596], ["O", 0.4957, 0.4955, 0.6348], ["O", 0.6565, 0.1197, 0.9091], ["Sc", 0.984, 0.8083, 0.9396], ["Sc", 0.6497, 0.2564, 0.8779], ["Sc", 0.0071, 0.1793, 0.6594], ["O", 0.8763, 0.7014, 0.9042], ["Sc", 0.8257, 0.8124, 0.7684], ["O", 0.4721, 0.8625, 0.789], ["O", 0.3644, 0.1844, 0.9595], ["O", 0.4744, 0.8301, 0.8479], ["O", 0.5043, 0.3625, 0.7993], ["O", 0.9655, 0.3126, 0.6924], ["Sc", 0.0379, 0.2664, 0.7721], ["Ca", 0.6575, 0.9905, 0.6675], ["Ca", 0.8128, 0.0244, 0.9375], ["O", 0.0989, 0.6551, 0.7909], ["O", 0.6723, 0.6562, 0.6896], ["O", 0.0057, 0.0087, 0.6385], ["O", 0.3699, 0.1841, 0.7422], ["O", 0.8431, 0.1824, 0.6385], ["O", 0.1523, 0.8156, 0.9596], ["Sc", 0.9089, 0.5173, 0.77], ["O", 0.3222, 0.4982, 0.6942], ["O", 0.2288, 0.8843, 0.7444], ["Sc", 0.4895, 0.4212, 0.8781], ["O", 0.3353, 0.0122, 0.6863], ["Sc", 0.7841, 0.2451, 0.7253], ["Sc", 0.2965, 0.8009, 0.8738], ["Sc", 0.6627, 0.9782, 0.7675], ["O", 0.6607, 0.3351, 0.638], ["O", 0.333, 0.1519, 0.6379], ["O", 0.6828, 0.6447, 0.7931], ["O", 0.0026, 0.834, 0.684]]}, "definitions": "The barrier for holes is the channel's valence edge less the insulator's, and that for electrons is the insulator's conduction edge less the channel's. By our own rule, the glass's valence edge passes over one filled level for every 20 anions, which in oxides usually puts it 0.2 to 0.7 eV under the highest, and with nitrogen can put it further. Its conduction edge passes over up to as many empty levels that are spread over fewer than ten atoms.", "run_times": ["r²SCAN and HSE06 on the channel's crystal (4 atoms): 11 s on 16 vCPUs (Intel Xeon).", "melt, quench and vibrations of the glass with PET-MAD, 6 runs (108 atoms): 1,963 to 2,852 s each on 4 vCPUs (AMD EPYC).", "r²SCAN relaxation of the glass in the DFT code, 6 runs (108 atoms): 158 to 622 s each on 16 vCPUs (AMD EPYC, Intel Xeon).", "levels of the glass in the DFT code, once with HSE06 and twice with dielectric-dependent PBE0, 6 runs (108 atoms): 505 to 975 s each on 16 vCPUs (AMD EPYC, Intel Xeon).", "melt and quench of the insulator on the channel with PET-MAD, 10 runs (292 atoms): 872 to 2,027 s each on 16 vCPUs (AMD EPYC, Intel Xeon).", "r²SCAN relaxation of the stack in the DFT code, 10 runs (382 atoms): 420 to 1,007 s each on 16 vCPUs (Intel Xeon)."]}